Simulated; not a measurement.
{"material": "CuAu(101) on ScB₂(10−11) (aluminium diboride structure)", "family": "metal films on borides", "design": {"metal": "CuAu(101)", "substrate": "ScB2(10-11)"}, "interface": "CuAu(101) on ScB₂(10−11) (aluminium diboride structure)", "metal_structure": "L1₀", "model": "A clean film on a clean face, at 0 K. It is strained to a common cell with at least six of its atoms to a layer, and never to a smaller one or a multiple of that, even where the two lattices match, so it usually meets the face at many different sites. The work of adhesion is the work to part them, or twice the metal's surface energy if that is less. The contact angle follows from it by the Young–Dupré equation.", "method": "r²SCAN+rVV10 with PAW at 450 eV, in the DFT code. The learned potential PET-MAD searched for the face's reconstruction and the film's placing, and DFT relaxed the lowest that it found, with the ceramic's lower half held and the film's outer layers rigid. There is no dipole correction. Each material's crystal and surface energy, and an insulator's band edges, were calculated once beforehand, and aren't among this design's timed runs.", "check_against_measurements": {"summary": "The work of adhesion was compared with published wetting, mostly read at second hand (Samsonov 1973, Passerone 2006 and 2007, and others). Nearly all is of liquid drops, whose works were divided by 0.78, the median ratio of the liquids' measured tensions to the calculated surface energies. On 18 pairs, changes were 1.21 J/m² off, against 1.36 for predicting none. All 18 were calculated to wet fully, though 13 were measured at over 90°, perhaps on oxidised faces. Each value is then twice the metal's surface energy, whatever the substrate. With one disputed pair, Cu on TiB₂, the method is no better than predicting no change. The height is unchecked. Those pairs are all on TiB₂, ZrB₂ and HfB₂, so the other borides are unchecked, as are films of Sb, Bi and compounds.", "properties": {"work of adhesion": {"bar": "missed, with an error in a change of 1.21 J/m² where at most 0.45 was allowed, and 55% of signs right where 80% were needed", "least_change_taken_as_resolved": "1.3 J/m²"}}}, "known_limit": "The work to part is the strained film's, while the metal's surface energy is the unstrained one. The contact angle, the cap on the work of adhesion and any interface energy therefore mix the two, and may be biased where the strain changes the film's area by over 5%, as it does in this cell. The size of that bias wasn't calculated.", "warnings": ["The film is perfectly ordered, and none of its elements is let gather at a face. Its contact angle is only formal."], "caution": "Some of these results are doubtful; see the notes after them.", "work_of_adhesion_J_per_m2": 2.81, "work_to_part_J_per_m2": 3.12, "work_to_part_before_sides_relax_J_per_m2": 3.93, "work_to_part_by_PET_MAD_J_per_m2": 2.63, "given_back_as_sides_relax_J_per_m2": {"film": 0.67, "ceramic": 0.14}, "contact_angle_degrees": 0, "metal_surface_energy_J_per_m2": 1.41, "ceramic_surface_energy_mean_of_both_faces_J_per_m2": 2.68, "first_layer_above_highest_ceramic_atom_angstrom": 1.79, "first_layer_to_nearest_ceramic_atom": {"Au–B": {"least_angstrom": 2.17, "mean_angstrom": 2.48, "film_atoms": 4, "film_atoms_near_the_least": 3, "near_means_within_angstrom": 0.35}, "Au–Sc": {"least_angstrom": 2.81, "mean_angstrom": 2.9, "film_atoms": 4, "film_atoms_near_the_least": 4, "near_means_within_angstrom": 0.35}, "Cu–B": {"least_angstrom": 2.08, "mean_angstrom": 2.16, "film_atoms": 4, "film_atoms_near_the_least": 4, "near_means_within_angstrom": 0.35}, "Cu–Sc": {"least_angstrom": 2.72, "mean_angstrom": 2.84, "film_atoms": 4, "film_atoms_near_the_least": 4, "near_means_within_angstrom": 0.35}}, "in_the_top_angstrom_of_a_cell_of_the_bare_face": "2 B and 1 Sc", "area_angstrom2": 55.8, "film_principal_strains": [0.0637, 0.0167], "angle_as_laid_between_film_shortest_in_plane_bond_and_face_shortest_repeat_degrees": 37.7, "k_mesh": [5, 2, 1], "crystals": ["ScB₂ is indexed in P6/mmm, with a = 3.139 Å, c = 3.518 Å, as DFT relaxed it. It started from the Crystallography Open Database's entry 1510831, which PET-MAD relaxed first.", "CuAu is indexed in P4/mmm, with a = 2.845 Å, c = 3.533 Å, as DFT relaxed it. It started from the Crystallography Open Database's entry 9004223, which PET-MAD relaxed first."], "structure_relaxed_by_PET_MAD": {"cell_angstrom": [[-3.67, -2.96, 0.0], [7.85, -8.881, 0.0], [0.0, 0.0, 26.439]], "elements": ["B", "B", "B", "B", "Sc", "Sc", "Sc", "Sc", "B", "B", "B", "B", "B", "B", "B", "B", "Sc", "Sc", "Sc", "Sc", "B", "B", "B", "B", "B", "B", "B", "B", "Sc", "Sc", "Sc", "Sc", "B", "B", "B", "B", "B", "B", "B", "B", "Sc", "Sc", "Sc", "Sc", "B", "B", "B", "B", "Cu", "Cu", "Cu", "Cu", "Au", "Au", "Au", "Au", "Cu", "Cu", "Cu", "Cu", "Au", "Au", "Au", "Au", "Cu", "Cu", "Cu", "Cu", "Au", "Au", "Au", "Au", "Cu", "Cu", "Cu", "Cu", "Au", "Au", "Au", "Au"], "positions_angstrom": [[2.814, -5.664, 5.5], [1.769, -2.703, 5.5], [-2.946, -2.703, 5.5], [3.859, -8.624, 5.5], [1.554, -7.773, 5.573], [0.509, -4.813, 5.573], [-0.536, -1.853, 5.573], [6.269, -7.773, 5.573], [2.836, -3.991, 5.987], [-1.879, -3.991, 5.987], [4.926, -9.912, 5.987], [3.881, -6.952, 5.987], [0.282, -6.558, 7.416], [-0.763, -3.598, 7.416], [6.042, -9.518, 7.416], [4.997, -6.558, 7.416], [2.605, -5.739, 7.844], [1.56, -2.778, 7.844], [-3.155, -2.778, 7.844], [3.65, -8.699, 7.844], [1.289, -7.868, 8.146], [0.244, -4.908, 8.146], [-0.801, -1.948, 8.146], [6.004, -7.868, 8.146], [2.31, -7.51, 9.604], [1.277, -4.544, 9.618], [0.234, -1.579, 9.601], [3.363, -10.464, 9.602], [-0.037, -6.671, 9.933], [-1.069, -3.702, 9.939], [5.727, -9.622, 9.946], [4.669, -6.677, 9.961], [2.288, -5.853, 10.332], [1.26, -2.884, 10.327], [-3.458, -2.879, 10.312], [3.335, -8.818, 10.321], [3.322, -5.492, 11.742], [-1.328, -5.463, 11.718], [-2.384, -2.493, 11.709], [4.391, -8.443, 11.731], [2.021, -7.631, 12.12], [1.027, -4.64, 12.24], [-0.019, -1.645, 12.13], [3.094, -10.569, 12.155], [-0.327, -6.781, 12.297], [-1.341, -3.768, 12.332], [5.429, -9.732, 12.385], [4.326, -6.795, 12.422], [2.867, -6.371, 14.418], [4.185, -8.572, 13.857], [5.34, -11.499, 13.839], [6.397, -14.006, 13.881], [1.801, -9.342, 14.442], [2.944, -12.229, 14.493], [4.21, -14.969, 14.479], [8.144, -15.745, 14.37], [0.399, -8.519, 16.562], [2.224, -10.879, 16.594], [4.028, -13.287, 16.588], [6.191, -15.36, 16.255], [3.264, -8.201, 16.496], [4.89, -10.639, 16.418], [6.734, -12.911, 16.662], [9.178, -14.817, 16.649], [2.235, -7.072, 18.723], [4.197, -9.292, 18.723], [6.16, -11.513, 18.723], [8.123, -13.733, 18.723], [1.381, -9.663, 18.723], [3.344, -11.883, 18.723], [5.306, -14.103, 18.723], [7.269, -16.323, 18.723], [0.791, -8.237, 20.939], [2.754, -10.457, 20.939], [4.716, -12.678, 20.939], [6.679, -14.898, 20.939], [3.607, -7.867, 20.939], [5.57, -10.087, 20.939], [7.532, -12.308, 20.939], [9.495, -14.528, 20.939]]}, "structure_relaxed_by_DFT": {"cell_angstrom": [[-3.67, -2.96, 0.0], [7.85, -8.881, 0.0], [0.0, 0.0, 26.439]], "elements": ["B", "B", "B", "B", "Sc", "Sc", "Sc", "Sc", "B", "B", "B", "B", "B", "B", "B", "B", "Sc", "Sc", "Sc", "Sc", "B", "B", "B", "B", "B", "B", "B", "B", "Sc", "Sc", "Sc", "Sc", "B", "B", "B", "B", "B", "B", "B", "B", "Sc", "Sc", "Sc", "Sc", "B", "B", "B", "B", "Cu", "Cu", "Cu", "Cu", "Au", "Au", "Au", "Au", "Cu", "Cu", "Cu", "Cu", "Au", "Au", "Au", "Au", "Cu", "Cu", "Cu", "Cu", "Au", "Au", "Au", "Au", "Cu", "Cu", "Cu", "Cu", "Au", "Au", "Au", "Au"], "positions_angstrom": [[2.814, -5.664, 5.5], [1.769, -2.703, 5.5], [-2.946, -2.703, 5.5], [3.859, -8.624, 5.5], [1.554, -7.773, 5.573], [0.509, -4.813, 5.573], [-0.536, -1.853, 5.573], [6.269, -7.773, 5.573], [2.836, -3.991, 5.987], [-1.879, -3.991, 5.987], [4.926, -9.912, 5.987], [3.881, -6.952, 5.987], [0.282, -6.558, 7.416], [-0.763, -3.598, 7.416], [6.042, -9.518, 7.416], [4.997, -6.558, 7.416], [2.605, -5.739, 7.844], [1.56, -2.778, 7.844], [-3.155, -2.778, 7.844], [3.65, -8.699, 7.844], [1.289, -7.868, 8.146], [0.244, -4.908, 8.146], [-0.801, -1.948, 8.146], [6.004, -7.868, 8.146], [2.319, -7.504, 9.586], [1.282, -4.542, 9.594], [0.24, -1.579, 9.588], [3.372, -10.462, 9.585], [-0.032, -6.67, 9.922], [-1.062, -3.704, 9.918], [5.739, -9.623, 9.929], [4.68, -6.672, 9.944], [2.293, -5.847, 10.312], [1.259, -2.883, 10.308], [-3.453, -2.879, 10.303], [3.35, -8.811, 10.307], [3.337, -5.476, 11.739], [-1.326, -5.46, 11.693], [-2.365, -2.49, 11.681], [4.43, -8.432, 11.711], [2.052, -7.621, 12.081], [1.017, -4.611, 12.194], [-0.006, -1.676, 12.143], [3.129, -10.547, 12.111], [-0.316, -6.764, 12.294], [-1.331, -3.776, 12.262], [5.484, -9.722, 12.35], [4.39, -6.782, 12.38], [3.024, -5.93, 13.982], [4.207, -8.506, 13.842], [5.472, -11.495, 13.809], [6.381, -13.983, 13.853], [1.85, -9.305, 14.419], [2.994, -12.193, 14.379], [4.312, -15.087, 14.782], [8.41, -15.482, 14.274], [0.394, -8.098, 16.421], [1.862, -10.889, 16.46], [3.182, -13.418, 16.604], [6.624, -14.96, 16.221], [3.032, -7.61, 16.244], [4.295, -10.192, 16.001], [5.585, -12.68, 16.15], [9.148, -14.271, 16.481], [1.85, -6.932, 18.536], [3.813, -9.153, 18.536], [5.775, -11.373, 18.536], [7.738, -13.593, 18.536], [0.996, -9.523, 18.536], [2.959, -11.743, 18.536], [4.922, -13.963, 18.536], [6.884, -16.183, 18.536], [0.406, -8.097, 20.752], [2.369, -10.317, 20.752], [4.331, -12.538, 20.752], [6.294, -14.758, 20.752], [3.222, -7.727, 20.752], [5.185, -9.947, 20.752], [7.148, -12.168, 20.752], [9.11, -14.388, 20.752]]}, "work_of_adhesion_is_capped": "The calculated work to part is larger than the metal's own work of cohesion, so the work of adhesion is the latter. The work to part is the interface's, and a margin of under about 0.1 J/m² doesn't settle which would break first.", "notes_on_the_results": {"warnings": ["The first layer's atoms have moved sideways against one another by 1.1 Å in rms, so that layer has turned or rearranged under the rest of the film, and the results are for that structure. In PET-MAD this placing takes 2.63 J/m² to part, against a median of 2.58 for all 16."]}, "run_times": ["search of a film's placings with PET-MAD (80 atoms): 67 s on 16 vCPUs (AMD EPYC).", "r²SCAN+rVV10 relaxation of a slab, 5 runs (32 to 80 atoms): 61 to 1,560 s each on 16 vCPUs (AMD EPYC, Intel Xeon)."]}